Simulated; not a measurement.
{"formula": "La5W2O12", "space_group": "C2/m", "property": "phonon spectrum", "method": {"name": "harmonic phonons by finite displacements in r²SCAN+U", "program": "Our DFT code for the forces and phonopy 4.13 for the interpolation, with our own scripts for the force constants and sums", "known_error": "In our tests of r²SCAN, 11 of 136 crystals with a measured structure had an imaginary mode, and in 7 crystals whose lowest mode was at 20i to 73i cm⁻¹, VASP's lay within 9 cm⁻¹ of it."}, "notes": ["The force constants are from frozen waves at 6 distinct wavevectors, on a superlattice that is at least 11 Å across.", "The LO–TO splitting is from Born charges and ε∞ found by perturbation theory in our DFT code with PBEsol+U, on the crystal as relaxed in PBEsol+U, with a U of 6.2 eV on W, so the longitudinal modes and the highest frequency are less sure than the rest.", "The zone's boundary is listed only where a wave doubles the cell.", "The dispersion's lines are in the reciprocal axes of the conventional cell, and run from Γ up to the wave that doubles the primitive cell. A point with * is interpolated, which is least sure for the lowest branches, and can make a real mode imaginary. At ζ = 0 the longitudinal modes have their shift for that direction.", "A negative frequency is an imaginary one.", "Wavevectors q are in the reciprocal axes of the conventional cell.", "The values leave out spin–orbit coupling.", "The remaining notes are on the crystal's structure and ground state.", "r²SCAN+U can choose the wrong magnetic order, or give one to a crystal that really has none.", "A U works against bonds between atoms of Mo or W, and favours moments in their place: in our tests with r²SCAN, it removed the pairs of MoO₂'s measured structure, and took the real La₂Mo₂O₇ from 9 to 67 meV per atom above the hull. This crystal has such bonds, so its energy above the hull is probably too high."], "caution": "Some of these results are doubtful; see the notes after them.", "structure": {"cell": {"a": 12.998, "b": 5.899, "c": 8.003, "beta": 107.92}, "sites": [["La", "2a", 0, 0, 0], ["La", "4i", 0.3106, 0, 0.1433], ["La", "4i", 0.3135, 0, 0.671], ["W", "4h", 0, 0.2149, 0.5], ["O", "4i", 0.0017, 0, 0.6963], ["O", "4i", 0.4998, 0, 0.335], ["O", "8j", 0.1572, 0.2512, 0.0798], ["O", "8j", 0.1555, 0.2503, 0.5754]], "relaxed_in": "r²SCAN+U (U = 3 eV on W)", "starting_structure": "a calculated one from the Alexandria database"}, "values": {"has_imaginary_modes": null, "most_imaginary_frequency_cm-1": null, "most_imaginary_at": null, "highest_frequency_cm-1": null, "optical_frequencies_at_gamma_cm-1": null, "frequencies_at_zone_boundary_cm-1": null, "dispersion_cm-1": null, "density_of_states": null, "mean_frequency_cm-1": null, "zero_point_energy_meV_per_atom": null, "vibrational_entropy_J_per_K_mol_atoms": null, "isochoric_heat_capacity_J_per_K_mol_atoms": null}, "ground_state": {"method": "r²SCAN+U", "program": "our DFT code", "energy_above_hull_meV_per_atom": 29, "magnetic_order": "ferromagnetic", "kind_of_order_is_decided_in_this_method": false}, "notes_on_the_results": {"notes": ["There are imaginary modes at 6 of the 6 wavevectors that were calculated. The lowest calculated mode is 1682i cm⁻¹ at Γ. It has 100% of its kinetic energy on O, and moves the atoms mostly along a. O moves furthest. So the crystal, as calculated, would distort at 0 K. But the noise in the force constants is put at 17.06 eV/Å², far above the usual. With a Hubbard U that can mean that the slightest shifts rearrange the electrons, so that the forces aren't proportional to them. The size of that frequency then means little.", "The optical frequencies at Γ are without the shift of the longitudinal modes, which takes none above the highest.", "The sums over the modes don't count as values, since they need every mode to be real. With every imaginary mode, which is 2.9% of all, taken as a real one of the same size, the sums over the zone give a mean frequency of 316 cm⁻¹, a zero-point energy of 58.8 meV per atom, and at 298 K an entropy of 22.7 and a heat capacity of 20.2 J/(K·mol of atoms). The lowest gap in the spectrum runs from 721 to 738 cm⁻¹.", "With a Hubbard U, so large an imaginary mode, beside unusually noisy force constants, probably means that the electrons' calculated state is itself unstable, or nearly so, to an order of charges or orbitals that its cell or symmetry leaves out. It then doesn't show that the real crystal distorts. So none of its frequencies counts as a value.", "The forces are those of its calculated ferromagnetic order at 0 K.", "The remaining notes are on the crystal's structure and ground state.", "The lowest calculated mixture of competing phases rests on the fitted energy of W, with which that metal's compounds are usually off by 0.1 eV for each of its atoms, and seldom by over 0.3. Alloys and other metal-rich compounds of W are left out in r²SCAN+U, and one of them might lower the mixture.", "The magnetic order is undecided, since the lowest states are too close to rank with confidence.", "The gap depends on the order: in r²SCAN+U and on the same k-points, another state, with opposed spins and no net moment, has a gap that is 0.10 eV wider.", "Where a spin is spread over several atoms, as here, the gap in r²SCAN+U was mostly from a tenth to nearly all of HSE06's in our tests."]}, "run_times": {"this_property": ["Our DFT code, r²SCAN+U single point, 150 runs (spin-polarised): from 32 s (19 atoms, 120 k-points) to 9.9 min (38 atoms, 60 k-points) on 16 vCPUs, summing to 9.7 h.", "Our DFT code, PBEsol+U single point, 2 runs (19 atoms, spin-polarised): 54 s (36 k-points) and 78 s (135 k-points) on 4 vCPUs.", "Our DFT code, PBEsol+U relaxation (19 atoms, 36 k-points, spin-polarised, 8 steps): 94 s on 4 vCPUs (AMD EPYC 9R45).", "Our DFT code, PBEsol+U single point with band energies, 2 runs (19 atoms, 135 k-points, spin-polarised): 71 s (bands at 22 k-points) and 3.9 min (bands at 94 k-points) on 4 vCPUs.", "Our DFT code, PBEsol+U DFPT permittivity and Born charges with their ground state (19 atoms, 100 k-points, 120-point k-mesh for the field's response in a reduced basis, spin-polarised): 4.0 min on 16 vCPUs (AMD EPYC).", "phonopy, phonon spectrum and thermal properties from given force constants (19 atoms): 22 s on 4 vCPUs (Intel Xeon).", "phonopy, phonon density of states from given force constants (19 atoms): 10 s on 4 vCPUs (Intel Xeon).", "phonopy, phonon dispersion from given force constants (19 atoms): 2 s on 4 vCPUs (Intel Xeon).", "Together these used 156 vCPU-hours."]}}